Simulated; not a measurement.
{"formula": "VNi6Zn", "space_group": "P4/mmm", "property": "electric field gradients and quadrupole couplings", "method": {"name": "r²SCAN", "program": "our DFT code", "known_error": "In our tests on 74 crystals, none a known magnet or with a U, 83 quadrupole couplings lay typically 10% from the measured ones, but small ones can be far off, and in four salts with nearly degenerate d orbitals Fe's Mössbauer splittings were mostly 1.6 to 3 times too large."}, "notes": ["The gradients are for atoms at rest. Vzz is the tensor's principal value of largest size. A coupling is the size of eQVzz/h, for the isotope's tabulated quadrupole moment Q (Stone, IAEA, INDC(NDS)-0833, 2021). A site's number counts its element's sites in the structure's order.", "The gradients are those of the magnetic state, whose order, uneven filling of the orbitals or slight distortion can give a site a gradient or an asymmetry that the structure's symmetry forbids. Where it makes a site's atoms differ, the largest is given. An NQR line leaves out the hyperfine field of that order, which would split it."], "caution": "Some of these results are doubtful; see the notes after them.", "structure": {"cell": {"a": 3.532, "c": 6.979}, "sites": [["V", "1a", 0, 0, 0], ["Ni", "1c", 0.5, 0.5, 0], ["Ni", "1d", 0.5, 0.5, 0.5], ["Ni", "4i", 0, 0.5, 0.2448], ["Zn", "1b", 0, 0, 0.5]], "relaxed_in": "r²SCAN", "starting_structure": "a calculated one from the Alexandria database"}, "values": {"sites": {"V": {"Vzz_1e21_V_per_m2": 0.73, "asymmetry": 0.0, "Vzz_axis": "along c", "isotope": "51V", "quadrupole_coupling_size_MHz": 0.914, "highest_NQR_line_MHz": 0.196}, "Ni1": {"Vzz_1e21_V_per_m2": -3.69, "asymmetry": 0.0, "isotope": "61Ni", "quadrupole_coupling_size_MHz": 14.5, "highest_NQR_line_MHz": 7.23}, "Ni2": {"Vzz_1e21_V_per_m2": 0.33, "asymmetry": 0.0, "isotope": "61Ni", "quadrupole_coupling_size_MHz": 1.31, "highest_NQR_line_MHz": 0.655}, "Ni3": {"Vzz_1e21_V_per_m2": -2.7, "asymmetry": 0.14, "isotope": "61Ni", "quadrupole_coupling_size_MHz": 10.6, "highest_NQR_line_MHz": 5.3}, "Zn": {"Vzz_1e21_V_per_m2": 0.74, "asymmetry": 0.0, "isotope": "67Zn", "quadrupole_coupling_size_MHz": 2.19, "highest_NQR_line_MHz": 0.656}}}, "ground_state": {"method": "r²SCAN", "program": "our DFT code", "energy_above_hull_meV_per_atom": 0, "magnetic_order": "ferrimagnetic", "kind_of_order_is_decided_in_this_method": false}, "notes_on_the_results": {"notes": ["By Löwdin's projections, V's d orbitals hold 3.97 electrons, and dxy + dx²−y² − (dxz + dyz)/2 − dz² is +0.04, with z along the axis of Vzz. These counts move charge from anions to cations, so they compare only between sites with like neighbours, and to about 0.03 electron. A positive imbalance makes Vzz more positive, but uneven p orbitals, which aren't counted, often outweigh it.", "The gradient at Ni1, Ni2 and Ni3 is less sure than the known error says. In our repeats of gradients over 0.3 × 10²¹ V/m² that passed our other checks, our DFT code's and VASP's sizes differed by over a quarter at 17 of 48 sites of Ni and 12 of 44 of Ir, against 4% of all others.", "At Ni1, Ni2, Ni3 and Zn, a coarser mesh of k-points may change the gradient by up to a quarter, or by 0.04 × 10²¹ V/m² where it is small.", "The remaining notes are on the crystal's structure and ground state.", "The magnetic order is undecided, since the lowest states are too close to rank with confidence. DFT often gives a metal weak moments that the real one lacks, so this one's may not be real."]}, "run_times": {"this_property": ["Our DFT code, r²SCAN single point with electric field gradients, 2 runs (8 atoms, spin-polarised): 43 s (2,028 k-points) and 91 s (4,536 k-points) on 16 vCPUs (AMD EPYC).", "Our DFT code, r²SCAN single point (8 atoms, 980 k-points, spin-polarised): 1.8 min on 4 vCPUs (AMD EPYC).", "Together these used 43 vCPU-minutes."]}}